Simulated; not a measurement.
{"formula": "Ba2ZrTiO6", "space_group": "Fm-3m", "property": "pair of antisites", "of": {"defect": "Ti and Zr on each other's sites", "charge": 0}, "method": {"name": "r²SCAN supercell, relaxed in a fixed cell", "program": "dft", "known_error": "It wasn't checked against measurement; in seven tests a larger cell changed it by up to 0.34 eV, and may change it by more where the two atoms aren't neighbours or leave their sites."}, "notes": ["Two nearby atoms of unlike elements, from among Ba, Ti and Zr, were exchanged in a supercell of 60 atoms that repeats every 10.0 Å, and all atoms were relaxed in the fixed cell.", "Only the neutral defect was calculated, though in a crystal with a gap a charged one may cost less.", "The remaining notes are on the crystal's structure and ground state.", "The gap in r²SCAN is typically 20 to 30% too narrow, by our tests."], "structure": {"cell": {"a": 8.191}, "sites": [["Ba", "8c", 0.25, 0.25, 0.25], ["Zr", "4a", 0, 0, 0], ["Ti", "4b", 0.5, 0.5, 0.5], ["O", "24e", 0.2573, 0, 0]], "relaxed_in": "r²SCAN", "starting_structure": "a calculated one from the Open Quantum Materials Database"}, "values": {"energy_to_exchange_two_nearby_atoms_eV": 0.25}, "ground_state": {"method": "r²SCAN", "program": "dft", "energy_above_hull_meV_per_atom": 1, "magnetic_order": "none"}, "notes_on_the_results": {"notes": ["The cheapest pair is Ti–Zr (4.10 Å), whose exchange takes 0.25 eV.", "The mean distance to the atoms that were nearest to each site goes from 1.99 to 2.08 Å with Zr on Ti's site (6 O) and from 2.11 to 2.02 Å with Ti on Zr's site (6 O, which end at 1.86 to 2.23 Å).", "The crystal's gap in r²SCAN is 2.81 eV, and the swap leaves no level deep in it, and no free electrons or holes.", "A learned potential (PET-OMat) gave DFT its first guess, and found no other low minimum by pushing the atoms around this pair, leaving aside any in which it goes back. Further pairs were relaxed only with that potential, which puts Ba–Zr (3.55 Å) and Ba–Ti (3.55 Å) higher, though it can misrank them."]}, "run_times": {"this_property": ["The learned potential PET-OMat, relaxations of a supercell with an antisite pair (60 atoms, 3 defect positions): 39 s on 16 vCPUs (Intel Xeon).", "r²SCAN relaxation in a fixed cell, 2 runs (60 atoms, 8 k-points, 6 steps): 24 to 30 s each on 16 vCPUs (AMD EPYC).", "r²SCAN single point, 3 runs (60 atoms): from 29 s (8 k-points, spin-polarised) to 48 s (3×3×3 k-mesh) on 16 vCPUs (AMD EPYC), summing to 1.8 min.", "r²SCAN single point, 2 runs (10 atoms): 6 s (48 k-points) and 9 s (162 k-points) on 4 vCPUs (AMD EPYC).", "Together these used 55 vCPU-minutes.", "Its runs, timed or not, include those on the perfect crystal."]}}